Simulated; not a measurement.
{"formula": "CuAsOSe", "space_group": "P2_1", "property": "Bader charges", "method": {"name": "r²SCAN, with Bader's analysis of the density", "program": "our DFT code", "known_error": "In our tests on over 100 crystals, our DFT code's and VASP's mean charges of an element differed by 0.01 e in the median, and by about 0.3 e at most, in perchlorates, where our DFT code's match a calculation with all the electrons."}, "notes": ["Sites are numbered by element in the order of the structure's list, and are given only where an element's atoms differ by 0.05 e or more.", "A Bader charge is not an oxidation state: in a salt it's usually smaller, and in an alloy it also counts how the atoms share the space.", "Our own script averages the atoms' charges, and gives any maximum of the density on a bond between two like atoms of a non-metal or metalloid to those atoms.", "The remaining notes are on the crystal's structure and ground state.", "r²SCAN puts Cu's and Ag's filled d levels too high, so such a compound's gap is typically 0.6 to 1.1 eV too narrow, and can close."], "caution": "The crystal's structure or ground state is in some doubt; see the notes after the results.", "structure": {"cell": {"a": 6.428, "b": 4.37, "c": 10.616, "beta": 89.7}, "sites": [["Cu", "2a", 0.028, 0, 0.0753], ["Cu", "2a", 0.3506, 0.764, 0.9642], ["As", "2a", 0.1614, 0.368, 0.4606], ["As", "2a", 0.3985, 0.1249, 0.707], ["O", "2a", 0.0958, 0.973, 0.4816], ["O", "2a", 0.3003, 0.4248, 0.6058], ["Se", "2a", 0.0804, 1.0129, 0.8377], ["Se", "2a", 0.4117, 0.9856, 0.1618]], "relaxed_in": "r²SCAN", "starting_structure": "a calculated one from the Open Quantum Materials Database"}, "values": {"mean_charges_e": {"Cu": 0.37, "As": 1.41, "O": -1.21, "Se": -0.57}, "charges_of_unlike_sites_e": {"Cu1": 0.4, "Cu2": 0.34, "As1": 1.82, "As2": 1.0}, "mean_basin_volumes_Å3": {"Cu": 14.1, "As": 18.2, "O": 15.4, "Se": 26.8}}, "ground_state": {"method": "r²SCAN", "program": "our DFT code", "energy_above_hull_meV_per_atom": 83, "magnetic_order": "none"}, "notes_on_the_results": {"notes": ["The remaining notes are on the crystal's structure and ground state.", "The crystal's relaxation moved far from the starting structure."]}, "run_times": {"this_property": ["Our DFT code, r²SCAN single point with Bader charges (16 atoms, 126 k-points): 25 s on 16 vCPUs (AMD EPYC)."]}}